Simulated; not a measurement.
{"formula": "ScZrB24", "space_group": "R-3m", "property": "optical response and colour of a metal", "method": {"name": "r²SCAN", "program": "dft", "known_error": "In our tests on 21 metals, its reflectance near 633 nm missed the measured one by 4 percentage points in the median, but by 19 to 28 in copper, TiN and AuAl₂, and in an earlier test by 38 in VN."}, "notes": ["The spectrum is that of independent particles, without local fields or spin–orbit coupling. The free electrons' damping isn't calculated, but taken as 0.1 eV. The transitions between bands are smeared by 0.1 eV, and their lifetimes, which would smooth peaks and dips, are left out.", "A reflectance is a flat surface's at normal incidence, and the colour is that of its mirror reflection in daylight. They and ε are means over polarisations. The film is free-standing and has that mean ε, and the sunlight is AM1.5G. The sphere is far smaller than the wavelength, and a value for a range is a mean over photon energy. The dip is the lowest clear local minimum from 390 to 750 nm, and its place is only rough.", "The lowest plasmon is taken as the first energy at which ε₁ rises through zero with an ε₂ under 2, or under 5 if that zero is sharp. The strongest peak of energy loss can lie far higher."], "structure": {"cell": {"a": 5.23, "c": 25.614}, "sites": [["Sc", "3a", 0, 0, 0], ["Zr", "3b", 0, 0, 0.5], ["B", "18h", 0.1129, 0.8871, 0.3065], ["B", "18h", 0.1131, 0.8869, 0.8065], ["B", "36i", 0.0002, 0.339, 0.7499]], "relaxed_in": "r²SCAN", "starting_structure": "a calculated one from the Alexandria database"}, "values": {"unscreened_plasma_energy_of_free_electrons_eV": 5.23, "least_unscreened_plasma_energy_over_polarisations_eV": 4.75, "polarisation_of_plasmon_and_onset": "across c", "lowest_plasmon_eV": 1.76, "interband_onset_eV": null, "width_of_clear_window_above_plasmon_eV": 0.0, "reflectance_percent": {"450 nm": 36, "550 nm": 28, "633 nm": 18, "650 nm": 15}, "permittivity_at_633_nm": {"ε1": 4.0, "ε2": 3.1}, "dip_in_reflectance": {"wavelength_nm": 670, "reflectance_percent": 14}, "interband_ε2": {"0.5 eV": 45, "0.75 eV": 15, "1 eV": 11, "1.25 eV": 6.3, "1.5 eV": 3.2, "2 eV": 3.0, "3 eV": 10, "5 eV": 11}, "colour_CIELAB": {"L*": 60, "a*": -10, "b*": -12, "C*": 16}, "sunlight_absorbed_by_an_opaque_piece_percent": 47, "daylight_through_a_10_nm_film_percent": 55, "width_of_hyperbolic_range_eV": 0.0, "absorption_of_a_small_sphere_in_water_um2_per_um3": {"400 to 700 nm": 12, "700 to 1350 nm": 18}, "mean_interband_ε2_from_800_to_2500_nm": 12}, "ground_state": {"method": "r²SCAN", "program": "dft", "energy_above_hull_meV_per_atom": 9, "magnetic_order": "none"}, "notes_on_the_results": {"notes": ["The free electrons' plasma energy is 5.23 eV (5.5 across c and 4.7 along c). The plasmon is given for light polarised across c, where the crystal conducts best. With the transitions between bands, the lowest plasmon lies at 1.76 eV, where that polarisation's ε₁ rises through zero and ε₂, with the free electrons' part, is 2.4. With such a loss a zero counts only if its width is under a fifth of its energy, and this one's width is 0.21 eV, which depends on the assumed damping. By axis, the lowest plasmons are: 1.76 eV across c and 1.78 eV along c.", "Up to 8 eV, the mean ε₂ of the transitions between bands has local peaks of 11 at 3.1 eV and 15 at 4.7 eV. For light polarised across c, the ε₂ of the transitions between bands is already over 1 at 0.3 eV, the lowest energy that is looked at, so no onset is given. It is over 1 at the plasmon, so no clear window, in which it would stay under 1, opens there.", "Between 0.5 and 5 eV, a small sphere of it in water absorbs with its most prominent peak at 1.64 eV, where its cross-section for each volume is 56 μm² per μm³ and ε is −2.9 + 2.9i for the polarisation that absorbs most. The sphere's plasmon needs ε₁ near −3.5 and a small ε₂."]}, "run_times": {"this_property": ["r²SCAN single point with independent-particle optics (26 atoms, 338 k-points, 169-point k-mesh for the optics, 135 bands, k·p interpolation between the k-points): 27 s on 16 vCPUs (AMD EPYC)."]}}